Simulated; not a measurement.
{"title": "AsH₃(g) → AsH₂* + H*, at the two atoms of one dimer (bare Si and bare Si) on Si(001)-2×1, with one Sn atom in the nearest like top site that isn't bonded to the site", "sort": "dissociative adsorption", "process": "epitaxy on Si from the vapour, or its doping, pretreatment or contamination", "equation": "AsH₃(g) → AsH₂* + H*", "surface": "Si(001)-2×1, with one Sn atom in the nearest like top site that isn't bonded to the site: rows of dimers, eight to a cell. It is clean. The site is the two atoms of one dimer (Si and Si), which are bare. In the equation, * marks a group on the surface.", "molecules": ["arsine"], "series": [{"series": "dissociative adsorption, as a guest atom changes (reaction: AsH₃(g) → AsH₂* + H*; crystal: Si; face: (001)-2×1; cover of the other sites: none; at the two atoms of one dimer (bare Si and bare Si))", "what_changes": "a guest atom", "here": "with one Sn atom in the nearest like top site that isn't bonded to the site"}, {"series": "dissociative adsorption, as the reaction changes (crystal: Si; face: (001)-2×1; cover of the other sites: none; a guest atom: with one Sn atom in the nearest like top site that isn't bonded to the site; at the two atoms of one dimer (bare Si and bare Si))", "what_changes": "the reaction", "here": "AsH₃(g) → AsH₂* + H*"}], "method": {"slab": "The slab has 7 atomic layers, and was built at the bulk's r²SCAN+rVV10 lattice constants. Its lowest two layers are held, as is the underside's ending of H. The top's reconstruction and cover were chosen, and weren't tested against others. For this record DFT relaxed all but the 64 held atoms of the slab's 144 (SnSi₁₁₁H₃₂), in a periodic cell of 15.37 by 15.37 Å at 90° (2.36 nm²) that is 25 Å high.", "dft": "Plane-wave PAW DFT in our DFT code, with a cutoff of 510 eV (around which the plane waves fade out), the single k-point (0.25, 0.25), Gaussian smearing of 0.02 eV and a dipole correction. Each gas is one molecule in a box, at the same cutoff. Structures were converged on r²SCAN+rVV10's own forces, to 0.03 eV/Å unless a doubt says otherwise, by our optimiser, in which a learned potential only chooses the next point. Each energy is then a single point with a search for lower electronic states, magnetic ones included. The values in HSE06-D3(BJ), rev-vdW-DF2 and RPBE are such single points on r²SCAN+rVV10's structures, and not those methods' own minima or saddles. RPBE has no dispersion term, so can put a state that dispersion binds, as it does a large adsorbed molecule, far too high.", "search": "Paths were searched with the potential PET-MAD (PET-MAD-S 1.6, learned from r²SCAN without spin), with D3(BJ) added. From 2 choices of reacting atoms it relaxed 211 poses with the bonds half made, tried to climb from 21 of them to saddles, and drove the bonds from 20 other starts, and found 26 paths, repeats included. Some of those tries were on this slab with its other bare atoms of group IV capped by H, since the potential can let them catch the fragments. A saddle from there was only a first guess on the bare slab. 3 of the lowest paths were then tried in DFT. The record gives one that runs downhill from the gas if there is one, and otherwise the lowest, preferring those without side reactions. Each saddle has a negative curvature in DFT, and was followed down on both sides. A lower path, or another reaction altogether, may exist. Any barrier between the gas and the path's start wasn't searched for in DFT.", "zero_point_terms": "They are harmonic, from the vibrations of 10 atoms at and around the reacting bonds, with all the others held. Each is for r²SCAN+rVV10's own states, and needn't suit a method whose value is between others. ", "warnings": "The optimiser's points go through the program's interface for dynamics, which can warn of a trajectory's energy whenever the search jumps to an unrelated structure. A real change of electronic state at a given structure shows against its single point, and is then listed as a doubt."}, "known_errors": ["This sort of step missed our check against measurements. Against 3 measured activation energies of hydrides' and HCl's sticking on Si(001) and Ge(001), with zero-point terms added and the lowest of our mechanisms for each, r²SCAN+rVV10 was off by 0.33 eV on average (98% of their mean size), and too low in each. On the same structures the error was 0.26 eV (77%) in HSE06-D3(BJ), 0.21 eV (62%) in rev-vdW-DF2, 0.19 eV (57%) in RPBE. An apparent activation energy of sticking is only a rough measure of the saddle's energy from the gas.", "In 94 random steps of this kind, a second search with two to four times the tries found a path more than 0.1 eV lower, or one with no barrier, in 6, where barriers averaged 1.0 eV. Six slower ones hadn't ended, and neither search can find a mechanism that wasn't among its routes.", "On our structures, mostly of non-metals, VASP's single points repeated 133 of r²SCAN+rVV10's barriers to 0.008 eV on average (1% of their mean size), and 159 reaction energies to 0.012 eV (1%). A finer k-mesh moved such values by under 0.01 eV on average (under 1%), and by 0.17 eV at most.", "Energies are electronic ones, extrapolated to no smearing, with no zero-point, thermal or entropy terms and no spin–orbit coupling. They hold for this slab and coverage, and the slab's size wasn't varied for this case."], "doubts": ["Some of these results are doubtful; see the notes after them."], "reacting_bonds": {"site_and_mechanism": "AsH₂ goes to a surface Si atom and H to the other", "bonds_to_form": ["As145–Si11", "H146–Si12"], "bonds_to_break": ["As145–H146"]}, "outcome": "One saddle was found on the path.", "values": [{"quantity": "barrier", "definition": "The energy of the saddle less that of the adsorbed complex. The path itself starts 0.05 eV above the latter, and no barrier between those two was calculated.", "eV": {"r²SCAN+rVV10": 0.62, "HSE06-D3(BJ)": 0.68, "rev-vdW-DF2": 0.6, "RPBE": 0.59}, "agreement": "The slab's 3 methods with dispersion span 0.08 eV, or 13% of r²SCAN+rVV10's value.", "zero_point_term_to_add_eV": {"r²SCAN+rVV10": -0.08}}, {"quantity": "saddle's energy from the gas", "definition": "The energy of the saddle less that of the reactants apart. It's negative where the saddle lies below the gas's level.", "eV": {"r²SCAN+rVV10": -0.38, "HSE06-D3(BJ)": -0.51, "rev-vdW-DF2": -0.24, "RPBE": 0.18}, "agreement": "The slab's 3 methods with dispersion agree on the sign, and span 0.27 eV, or 71% of r²SCAN+rVV10's value. RPBE, without dispersion, has the opposite sign to r²SCAN+rVV10.", "zero_point_term_to_add_eV": {"r²SCAN+rVV10": -0.01}}, {"quantity": "reverse barrier", "definition": "The energy of the saddle less that of the path's end.", "eV": {"r²SCAN+rVV10": 2.09, "HSE06-D3(BJ)": 2.05, "rev-vdW-DF2": 1.99, "RPBE": 1.98}, "agreement": "The slab's 3 methods with dispersion span 0.10 eV, or 5% of r²SCAN+rVV10's value.", "zero_point_term_to_add_eV": {"r²SCAN+rVV10": -0.08}}, {"quantity": "adsorption energy", "definition": "The energy of the adsorbed complex less that of the reactants apart. It's negative where the gas binds, before it reacts. Only places near the reacting sites were searched.", "eV": {"r²SCAN+rVV10": -1.0, "HSE06-D3(BJ)": -1.19, "rev-vdW-DF2": -0.84, "RPBE": -0.41}, "agreement": "The slab's 3 methods with dispersion agree on the sign, and span 0.35 eV, or 35% of r²SCAN+rVV10's value. RPBE, without dispersion, has the same sign as r²SCAN+rVV10.", "zero_point_term_to_add_eV": {"r²SCAN+rVV10": 0.07}}, {"quantity": "reaction energy", "definition": "The energy of the path's end less that of the reactants apart. It's negative where the step releases energy. The product is the minimum in which this path ends, and may not be the lowest.", "eV": {"r²SCAN+rVV10": -2.46, "HSE06-D3(BJ)": -2.55, "rev-vdW-DF2": -2.23, "RPBE": -1.8}, "agreement": "The slab's 3 methods with dispersion agree on the sign, and span 0.32 eV, or 13% of r²SCAN+rVV10's value. RPBE, without dispersion, has the same sign as r²SCAN+rVV10.", "zero_point_term_to_add_eV": {"r²SCAN+rVV10": 0.07}}], "rate_constants": {"about": "log₁₀ of rates in s⁻¹ over one saddle at one site, by harmonic transition-state theory. Each takes its method's energies, and r²SCAN+rVV10's quantum vibrations of the atoms that the zero-point terms cover, with those under 50 cm⁻¹ raised to that. The spread is that of the methods with dispersion. It isn't the whole error, since tunnelling, other paths, anharmonic motion and the other atoms' entropy are left out. None is given where a barrier is too low for the theory, or from a molecule that the method binds by under 3kT. They haven't been checked against measurements, and aren't rates of growth or etching.", "tables": [{"of": "From the gas over the saddle. It's for a free site and an ideal gas at 1 Torr, and holds while adsorbed molecules mostly desorb again. None is given where they would mostly fill the site.", "rates": [{"celsius": 400, "log10_per_second": {"r²SCAN+rVV10": null, "HSE06-D3(BJ)": null, "rev-vdW-DF2": 3.8, "RPBE": 0.7}}, {"celsius": 600, "log10_per_second": {"r²SCAN+rVV10": 4.3, "HSE06-D3(BJ)": null, "rev-vdW-DF2": 3.6, "RPBE": 1.1}}, {"celsius": 800, "log10_per_second": {"r²SCAN+rVV10": 4.0, "HSE06-D3(BJ)": null, "rev-vdW-DF2": 3.4, "RPBE": 1.4}}, {"celsius": 1000, "log10_per_second": {"r²SCAN+rVV10": 3.9, "HSE06-D3(BJ)": 4.4, "rev-vdW-DF2": 3.4, "RPBE": 1.7}, "spread_in_decades": 1.0}]}, {"of": "From the adsorbed complex over the saddle. The molecule can desorb instead, so this doesn't rank gases by how readily they react. ", "rates": [{"celsius": 400, "log10_per_second": {"r²SCAN+rVV10": 8.4, "HSE06-D3(BJ)": 7.9, "rev-vdW-DF2": 8.6, "RPBE": 8.6}, "spread_in_decades": 0.7}, {"celsius": 600, "log10_per_second": {"r²SCAN+rVV10": 9.4, "HSE06-D3(BJ)": 9.0, "rev-vdW-DF2": 9.5, "RPBE": 9.5}, "spread_in_decades": 0.5}, {"celsius": 800, "log10_per_second": {"r²SCAN+rVV10": 10.0, "HSE06-D3(BJ)": 9.7, "rev-vdW-DF2": 10.1, "RPBE": 10.1}, "spread_in_decades": 0.4}, {"celsius": 1000, "log10_per_second": {"r²SCAN+rVV10": 10.4, "HSE06-D3(BJ)": 10.1, "rev-vdW-DF2": 10.5, "RPBE": 10.5}, "spread_in_decades": 0.4}]}, {"of": "Backwards from the path's end over the saddle.", "rates": [{"celsius": 400, "log10_per_second": {"r²SCAN+rVV10": -2.2, "HSE06-D3(BJ)": -1.9, "rev-vdW-DF2": -1.4, "RPBE": -1.4}, "spread_in_decades": 0.8}, {"celsius": 600, "log10_per_second": {"r²SCAN+rVV10": 1.3, "HSE06-D3(BJ)": 1.6, "rev-vdW-DF2": 1.9, "RPBE": 2.0}, "spread_in_decades": 0.6}, {"celsius": 800, "log10_per_second": {"r²SCAN+rVV10": 3.5, "HSE06-D3(BJ)": 3.7, "rev-vdW-DF2": 4.0, "RPBE": 4.1}, "spread_in_decades": 0.5}, {"celsius": 1000, "log10_per_second": {"r²SCAN+rVV10": 5.0, "HSE06-D3(BJ)": 5.2, "rev-vdW-DF2": 5.5, "RPBE": 5.5}, "spread_in_decades": 0.5}]}]}, "notes": ["HSE06-D3(BJ)'s values are less sure, since the program warned of the surface before the step, the saddle, the path's end and the adsorbed complex (dispersion reference change)."], "states": {"about": "All of these are r²SCAN+rVV10's, unless a key names another method. An atom's number is its place in the cell, and a bonded neighbour is any atom within about 1.3 times the sum of the covalent radii, which at a saddle can be a mere contact. Energies count from the surface before the step, with any arriving gas far away. An imaginary wavenumber is from DFT's curvature along a direction that the optimiser's model gave, so its size is a lower limit. Stiff vibrations are the harmonic ones above 1300 cm⁻¹, of the atoms around the reacting bonds alone. Bader's charges are left out where their basins were doubtful, and on a slab with covalent bonds between like atoms, where their signs can mislead. Löwdin's are on another scale, and are too positive by the electrons that their orbitals miss, as their mean shows. A slab's gap and edges are those of the whole thin slab at its k-points, surface states and underside included, so they aren't the material's own. Those points omit Γ, so they can overstate even the slab's gap, and serve only to compare states. Where a molecule has no bound empty level, its LUMO is a state of its box. The dipole is the whole cell's, and is positive where its positive end is on top.", "in_order": [{"state": "the surface before the step", "is": "a minimum", "bonded_neighbours_Å": {"Si11": "Si23 2.31, Si27 2.31, Si12 2.34", "Si12": "Si11 2.34, Si28 2.38, Si24 2.39"}, "loewdin_charges_e": {"Si11": 0.24, "Si12": -0.13, "mean of all atoms": 0.04}, "gap_eV": {"r²SCAN+rVV10": 0.61, "HSE06-D3(BJ)": 0.98}, "band_edges_from_the_vacuum_eV": {"r²SCAN+rVV10": {"highest_filled": -5.31, "lowest_empty": -4.7}, "HSE06-D3(BJ)": {"highest_filled": -5.47, "lowest_empty": -4.48}}, "dipole_e_Å": -0.27}, {"state": "the arriving gas", "is": "a molecule of AsH₃", "lengths_Å": {"As145–H146": 1.52}, "stiff_vibrations_per_cm": [2189, 2204, 2204], "bonded_neighbours_Å": {"As145": "H148 1.52, H147 1.52, H146 1.52", "H146": "As145 1.52"}, "loewdin_charges_e": {"As145": 0.09, "H146": 0.03, "mean of all atoms": 0.04}, "homo_lumo_gap_eV": {"r²SCAN+rVV10": 6.79, "HSE06-D3(BJ)": 6.85}}, {"state": "the adsorbed complex", "is": "a minimum off the path, the lowest that was found with the gas whole, which may lie at another site", "energy_eV": -1.0, "lengths_Å": {"As145–H146": 1.51, "As145–Si16": 2.42, "As145–Si28": 3.7}, "stiff_vibrations_per_cm": [2111, 2258, 2276], "bonded_neighbours_Å": {"Si16": "Si32 2.36, Si28 2.36, Si15 2.42, As145 2.42", "Si28": "Si43 2.34, Si16 2.36, Si44 2.38, Si12 2.39", "As145": "H147 1.50, H148 1.50, H146 1.51, Si16 2.42", "H146": "As145 1.51"}, "loewdin_charges_e": {"Si16": 0.12, "Si28": 0.04, "As145": 0.44, "H146": 0.05, "mean of all atoms": 0.04}, "gap_eV": {"r²SCAN+rVV10": 0.61, "HSE06-D3(BJ)": 1.0}, "dipole_e_Å": 0.23, "other_bonds_since_the_reactants": "Si16–As145 formed"}, {"state": "the path's start", "is": "a minimum", "energy_eV": -0.95, "lengths_Å": {"As145–Si11": 2.43, "H146–Si12": 4.31, "As145–H146": 1.5}}, {"state": "the saddle", "is": "a saddle", "energy_eV": -0.38, "lengths_Å": {"As145–Si11": 2.41, "H146–Si12": 2.15, "As145–H146": 1.64}, "angles_deg": {"H146–As145–Si11": 86, "As145–H146–Si12": 114}, "imaginary_wavenumber_per_cm": 852, "stiff_vibrations_per_cm": [1488, 2099, 2236], "bonded_neighbours_Å": {"Si11": "Si23 2.33, Si27 2.33, Si12 2.42, As145 2.41", "Si12": "Si28 2.38, Si24 2.38, Si11 2.42", "As145": "H148 1.50, H147 1.52, H146 1.64, Si11 2.41", "H146": "As145 1.64"}, "loewdin_charges_e": {"Si11": 0.1, "Si12": -0.15, "As145": 0.29, "H146": 0.06, "mean of all atoms": 0.04}, "gap_eV": {"r²SCAN+rVV10": 0.63, "HSE06-D3(BJ)": 1.0}, "dipole_e_Å": 0.13}, {"state": "the path's end", "is": "a minimum", "energy_eV": -2.46, "lengths_Å": {"As145–Si11": 2.38, "H146–Si12": 1.49, "As145–H146": 3.87}, "stiff_vibrations_per_cm": [2122, 2144, 2161], "bonded_neighbours_Å": {"Si11": "Si23 2.35, Si27 2.35, Si12 2.41, As145 2.38", "Si12": "H146 1.49, Si28 2.36, Si24 2.37, Si11 2.41", "As145": "H148 1.52, H147 1.52, Si11 2.38", "H146": "Si12 1.49"}, "loewdin_charges_e": {"Si11": 0.11, "Si12": 0.17, "As145": 0.02, "H146": -0.04, "mean of all atoms": 0.04}, "gap_eV": {"r²SCAN+rVV10": 0.65, "HSE06-D3(BJ)": 1.03}, "dipole_e_Å": -0.22}]}, "structures": {"about": "Positions in Å of the reacting groups and the atoms that hold them, with the vacuum along +z. The slab is periodic in its plane, so two bonded atoms may be printed a cell apart. The minima and saddles are r²SCAN+rVV10's.", "the path's start": "Si11 8.55 7.71 14.74; Si12 10.90 7.69 15.32; Si23 7.78 5.71 13.79; Si24 11.44 5.89 13.82; Si27 7.81 9.71 13.75; Si28 11.41 9.49 13.81; As145 7.33 7.79 16.84; H146 7.57 6.74 17.88; H147 5.83 7.72 16.68; H148 7.49 9.05 17.64", "the saddle": "Si11 8.44 7.70 14.76; Si12 10.83 7.68 15.17; Si23 7.76 5.69 13.80; Si24 11.45 5.84 13.79; Si27 7.80 9.72 13.78; Si28 11.43 9.53 13.79; As145 8.36 7.67 17.16; H146 9.96 7.37 17.11; H147 7.25 7.12 18.05; H148 8.37 9.11 17.59", "the path's end": "Si11 8.33 7.71 14.97; Si12 10.73 7.68 14.99; Si23 7.78 5.74 13.81; Si24 11.44 5.79 13.76; Si27 7.80 9.67 13.78; Si28 11.42 9.57 13.75; As145 7.52 7.59 17.21; H146 11.30 7.69 16.37; H147 6.08 7.66 16.72; H148 7.60 9.11 17.36"}, "notes_on_the_results": {"doubts": ["In the adsorbed complex the molecule is bonded to Si16, outside the named site. So a value that counts from or to that complex isn't this site's own."]}, "run_times": ["relaxations with the learned potential PET-MAD and D3(BJ) (144 atoms): 76 s on 8 vCPUs (AMD EPYC).", "r²SCAN+rVV10 relaxation in our DFT code, with the learned potential PET-MAD choosing the steps, 6 runs (144 to 148 atoms): 83 to 160 s each on 16 vCPUs (AMD EPYC).", "r²SCAN+rVV10 single point in our DFT code, with a search for lower electronic states, 9 runs (144 to 148 atoms): 157 to 607 s each on 16 vCPUs (AMD EPYC, Intel Xeon).", "search for the step's paths with the learned potential PET-MAD and D3(BJ), 2 runs (148 to 162 atoms): 3,241 to 3,394 s each on 16 vCPUs (AMD EPYC, Intel Xeon).", "r²SCAN+rVV10 relaxation of a molecule in our DFT code, with the learned potential PET-MAD choosing the steps (4 atoms): 14 s on 8 vCPUs (AMD EPYC).", "r²SCAN+rVV10 single point of a molecule in our DFT code, with a search for lower electronic states (4 atoms): 15 s on 8 vCPUs (AMD EPYC).", "r²SCAN+rVV10 search for saddles and their ends in our DFT code, with the learned potential PET-MAD choosing the steps (148 atoms): 1,298 s on 16 vCPUs (Intel Xeon).", "rev-vdW-DF2 single point of a molecule in our DFT code, with a search for lower electronic states (4 atoms): 11 s on 8 vCPUs (AMD EPYC).", "RPBE single point of a molecule in our DFT code, with a search for lower electronic states (4 atoms): 7 s on 8 vCPUs (AMD EPYC).", "HSE06-D3(BJ) single point of a molecule in our DFT code, with a search for lower electronic states (4 atoms): 12 s on 8 vCPUs (AMD EPYC).", "rev-vdW-DF2 single point in our DFT code, with a search for lower electronic states (144 atoms): 95 s on 16 vCPUs (AMD EPYC).", "RPBE single point in our DFT code, with a search for lower electronic states (144 atoms): 77 s on 16 vCPUs (AMD EPYC).", "HSE06-D3(BJ) single point in our DFT code, with a search for lower electronic states (144 atoms): 29 s on one H200.", "rev-vdW-DF2 single points on 3 structures in our DFT code, with a search for lower electronic states (148 atoms): 403 s on 16 vCPUs (AMD EPYC).", "RPBE single points on 3 structures in our DFT code, with a search for lower electronic states (148 atoms): 260 s on 16 vCPUs (AMD EPYC).", "HSE06-D3(BJ) single points on 3 structures in our DFT code, with a search for lower electronic states (148 atoms): 73 s on one H200.", "r²SCAN+rVV10 force constants by finite differences in our DFT code, 4 runs (144 to 148 atoms): 475 to 1,097 s each on 16 vCPUs (AMD EPYC).", "r²SCAN+rVV10 force constants by finite differences in our DFT code (4 atoms): 38 s on 8 vCPUs (AMD EPYC)."]}